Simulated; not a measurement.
{"formula": "InAl3P4", "space_group": "P-43m", "property": "a dopant's or impurity's charge states, levels and formation energy", "of": {"defect": "Fe on Al's site"}, "series": ["Guests on Al's site in InAl3P4 (P-43m)", "Fe on Al's site in different crystals"], "results": {"r²SCAN": {"method": {"name": "r²SCAN supercell at one k-point, searched from several starting structures in PBEsol, corrected for its size, and set against HSE06's band edges", "program": "VASP 6.6.1 for the supercells and the alignment of the band edges, and our DFT code for the host's permittivities, gap in HSE06 and competing phases, with our own scripts for the search, the relaxations and the size correction", "known_error": "As it's run here, against 45 measured levels of 3d metals on a site (19 in Si or Ge), this method was 0.21 eV off on average, or 17% of the gap (101% at worst), and mostly too high, where guessing mid-gap is 24% off. Any that it didn't find in the gap (8) count as at its edge. That missed our pass mark, since it often mistook the change from one guest to another. As it's run here, 30 levels of 3d metals were 0.19 eV from measured ones on average, or 22% of their mean depth, and mostly too high. Any that it didn't find in the gap (1) count as at its edge. The tests of the method as it's run here weren't blind: the calculation, and our rules for which values count, were refined after results on those cases had been seen, though nothing was fitted to them. With earlier builds and no larger supercell, a blind test passed our mark on 28 levels of Ti to Cu, nearly all in tetrahedral semiconductors, whose depths were 0.18 eV from measured ones on average (21% of the mean depth), though both in gaps of over 3.5 eV were 0.8 eV too high. Formation energies were checked only for 8 interstitial 3d metals in Si, and were 0.43 eV (16%) from measured ones on average, and mostly too low.", "formation_energies": "They are VASP's, all lowered by 0.03 eV, which is our DFT code's difference from it on single points at a charge of 0, each with its own elements. That is because VASP's PAW files here are lighter."}, "values": {"host_band_gap_in_HSE06_eV": 2.4, "stable_charges": [1, 0, -1], "transition_levels": [{"charges": "+1/0", "above_valence_band_eV": 0.09, "below_conduction_band_eV": 2.31}, {"charges": "0/-1", "above_valence_band_eV": 1.33, "below_conduction_band_eV": 1.08}], "formation_energy_with_fermi_level_at_valence_band_top_eV": {"+1": 1.4, "0": 1.49, "-1": 2.82, "-2": 5.4}, "formation_energy_with_fermi_level_in_mid_gap_eV": 1.49, "growth_for_these_energies": {"favours_the_defect": "most", "chemical_potentials_from_elements_at_0_K_eV": {"Fe": -0.14, "Al": -0.74}, "in_equilibrium_with": ["the phases into which the crystal would decompose, in its place", "solid FeP from the Materials Project", "solid AlP from the Materials Project"]}, "unpaired_electrons": {"+1": 4, "0": 5, "-1": 4}, "capture_of_a_carrier": {"charge_before": -1, "captures": "hole", "zero_phonon_line_eV": 1.33, "relaxation_energy_eV": 0.1, "mean_phonon_energy_meV": null, "huang_rhys_factor": null, "classical_barrier_to_nonradiative_capture_eV": null, "emission_peak_if_radiative_eV": 1.22, "emission_width_at_300_K_eV": 0.17}}, "bader_charges": {"method": "Bader's partition of r²SCAN's density in our DFT code, on VASP's structures and spins, in units of e. They are usually much smaller than formal charges.", "by_the_cell's_charge": {"+1": {"guest": 0.88, "atom_that_it_replaces": 2.2, "nearest_neighbours": [{"element": "P", "count": 4, "mean_charge": -1.45, "in_the_perfect_crystal": -1.89}]}, "0": {"guest": 0.96, "atom_that_it_replaces": 2.2, "nearest_neighbours": [{"element": "P", "count": 4, "mean_charge": -1.59, "in_the_perfect_crystal": -1.89}]}, "−1": {"guest": 0.82, "atom_that_it_replaces": 2.2, "nearest_neighbours": [{"element": "P", "count": 4, "mean_charge": -1.67, "in_the_perfect_crystal": -1.89}]}}}, "second_code": {"method": "Our DFT code repeated the stable states in r²SCAN as single points on VASP's structures and spins, with its own PAW files and its own energies of the elements. It then searched each for a lower electronic state, with the spin free and the atoms held. The structures, the band edges, any change in a larger supercell and any hydrogen-like estimate are taken from the first calculation, so those aren't checked.", "levels_above_valence_band": {"(+1/0)": {"VASP_eV": 0.09, "dft_eV": 0.09, "difference_as_percent_of_the_gap": 0.0}, "(0/−1)": {"VASP_eV": 1.33, "dft_eV": 1.32, "difference_as_percent_of_the_gap": -0.2}}, "formation_energy_from_the_elements_in_mid_gap": {"VASP_eV": 2.11, "dft_eV": 2.08, "difference_as_percent": -1.2}, "search_by_charge": {"+1": "It found no state more than 0.05 eV lower.", "0": "It found no state more than 0.05 eV lower.", "−1": "It found no state more than 0.05 eV lower."}}}, "HSE06": {"method": {"name": "HSE06 supercell at one k-point, with the atoms relaxed from where r²SCAN left them after a search in PBEsol, and corrected for its size", "program": "Our DFT code, after the semilocal runs in VASP 6.6.1, with our own scripts for the search, the relaxations and the size correction", "known_error": "As it's run here, against 45 measured levels of 3d metals on a site (19 in Si or Ge), this method was 0.18 eV off on average, or 16% of the gap (101% at worst), where guessing mid-gap is 24% off. Any that it didn't find in the gap (7) count as at its edge. That missed our pass mark, since it often mistook the change from one guest to another. As it's run here, 30 levels of 3d metals were 0.18 eV from measured ones on average, or 21% of their mean depth. Any that it didn't find in the gap (5) count as at its edge. The tests of the method as it's run here weren't blind: the calculation, and our rules for which values count, were refined after results on those cases had been seen, though nothing was fitted to them."}, "values": {"host_band_gap_eV": 2.4, "stable_charges": [0, -1], "transition_levels": [{"charges": "0/-1", "above_valence_band_eV": 0.95, "below_conduction_band_eV": 1.45}], "capture_of_a_carrier": {"charge_before": 0, "captures": "electron", "zero_phonon_line_eV": 1.45, "relaxation_energy_eV": 0.14, "mean_phonon_energy_meV": 44, "huang_rhys_factor": 3.3, "classical_barrier_to_nonradiative_capture_eV": 2.94, "emission_peak_if_radiative_eV": 1.31, "emission_width_at_300_K_eV": 0.23}}}, "DD-RSH-CAM": {"method": {"name": "DD-RSH-CAM supercell at one k-point, with the atoms relaxed from where r²SCAN left them after a search in PBEsol, and corrected for its size", "program": "Our DFT code, after the semilocal runs in VASP 6.6.1, with our own scripts for the search, the relaxations and the size correction", "known_error": "As it's run here, against 42 measured levels of 3d metals on a site (19 in Si or Ge), this method was 0.23 eV off on average, or 19% of the gap (89% at worst), where guessing mid-gap is 24% off. Any that it didn't find in the gap (7) count as at its edge. That missed our pass mark, since it often mistook the change from one guest to another. It gave no value for 3 more. As it's run here, 27 levels of 3d metals were 0.44 eV from measured ones on average, or 51% of their mean depth. We count that as a miss. Any that it didn't find in the gap (7) count as at its edge. It gave no value for 3 more, which may be the harder ones. The tests of the method as it's run here weren't blind: the calculation, and our rules for which values count, were refined after results on those cases had been seen, though nothing was fitted to them."}, "values": {"host_band_gap_eV": 2.55, "stable_charges": [0, -1], "transition_levels": [{"charges": "0/-1", "above_valence_band_eV": 1.08, "below_conduction_band_eV": 1.47}], "capture_of_a_carrier": {"charge_before": 0, "captures": "electron", "zero_phonon_line_eV": 1.47, "relaxation_energy_eV": 0.17, "mean_phonon_energy_meV": 44, "huang_rhys_factor": 3.8, "classical_barrier_to_nonradiative_capture_eV": 2.49, "emission_peak_if_radiative_eV": 1.3, "emission_width_at_300_K_eV": 0.25}}}}, "formation_energy_from_the_elements_in_mid_gap": {"about": "The guest comes from its element at 0 K, and any atom that it replaces returns to its own, so no compound limits their chemical potentials. The Fermi level is in the middle of HSE06's gap, and each method has its own lowest charge there. The elements have r²SCAN's structures and magnetic orders in each method, but for weak moments and moves worth under 0.05 eV, and any change that r²SCAN found in a larger supercell is added in each. Unless it's noted otherwise, the r²SCAN and rev-vdW-DF2 values are VASP's, shifted by our DFT code's difference from it on single points in r²SCAN. The HSE06 value comes from the same code and supercells as its levels, with no dispersion forces. The rev-vdW-DF2 value comes from single points in VASP on r²SCAN's structures and spins, at each charge within 0.5 eV of the lowest in r²SCAN. HSE06's and rev-vdW-DF2's formation energies haven't been checked against measurements. The charge in mid-gap is 0 in r²SCAN, −1 in HSE06, 0 in rev-vdW-DF2. HSE06's value rests on elemental Fe, and a hybrid is poorly suited to a magnetic metal.", "r²SCAN": {"program": "VASP, shifted towards our DFT code", "charge": 0, "energy_eV": 2.08}, "HSE06": {"program": "our DFT code", "charge": -1, "energy_eV": 1.49, "by_charge_with_fermi_level_at_valence_band_top_eV": {"0": 1.74, "−1": 2.69}}, "rev-vdW-DF2": {"program": "VASP, shifted towards our DFT code", "charge": 0, "energy_eV": 2.37}, "agreement": {"on_the_sign": "they agree", "spread_eV": 0.88, "spread_as_percent_of_the_mean_size": 44}}, "explaining_quantities": {"about": "These are for the first supercell, and the charges that came out stable, except those whose energy is only an estimate. Each functional relaxes from the last one's structure, and stops once it's predicted to gain under 8 meV more (16 in r²SCAN, after its first step), so distances may be a few hundredths of an Å off its own minimum, or still the last one's. One k-point can split bonds that should be equal, by as much as 6% for a soft centre in a narrow gap, and so a splitting of that size doesn't show a real distortion. A guest's move off its site may be false too. Orbitals are Kohn–Sham ones at the supercell's one k-point, which misses the band edges, and count from that functional's own valence-band top with no correction for the cell's charge, so they aren't transition levels. The nearest atoms needn't all be bonded.", "host_band_edges_on_r²SCAN's_structure_with_the_mean_potentials_aligned": {"r²SCAN": {"valence_band_top_eV": 0.0, "conduction_band_bottom_eV": 2.06}, "HSE06": {"valence_band_top_eV": -0.28, "conduction_band_bottom_eV": 2.12}}, "host_static_permittivity_in_r²SCAN_principal_values": [10.2, 10.2, 10.2], "r²SCAN": {"moments_and_shares": "within VASP's atomic spheres", "nearest_atoms_of_the_replaced_atom_Å": {"P": [2.38, 2.38, 2.38, 2.38]}, "by_charge": {"+1": {"nearest_atoms_Å": {"P": [2.31, 2.31, 2.31, 2.31]}, "guest_off_its_site_Å": 0.0, "largest_move_of_a_host_atom_Å": 0.12, "the_cell's_moment_μB": 4, "moment_on_the_guest_μB": 3.26, "highest_filled_orbital": {"eV": -0.15, "percent_on_the_guest": 21}, "lowest_empty_orbital": {"eV": 0.07, "percent_on_the_guest": 28}}, "0": {"nearest_atoms_Å": {"P": [2.36, 2.36, 2.36, 2.36]}, "guest_off_its_site_Å": 0.0, "largest_move_of_a_host_atom_Å": 0.03, "the_cell's_moment_μB": 5, "moment_on_the_guest_μB": 3.62, "highest_filled_orbital": {"eV": -0.09, "percent_on_the_guest": 22}, "lowest_empty_orbital": {"eV": 1.06, "percent_on_the_guest": 93}}, "-1": {"nearest_atoms_Å": {"P": [2.36, 2.36, 2.36, 2.36]}, "guest_off_its_site_Å": 0.0, "largest_move_of_a_host_atom_Å": 0.06, "the_cell's_moment_μB": 4, "moment_on_the_guest_μB": 3.25, "highest_filled_orbital": {"eV": 1.02, "percent_on_the_guest": 93}, "lowest_empty_orbital": {"eV": 1.89, "percent_on_the_guest": 88}}}}, "HSE06": {"moments_and_shares": "Hirshfeld's and Voronoi's, in our DFT code", "nearest_atoms_of_the_replaced_atom_Å": {"P": [2.38, 2.38, 2.38, 2.38]}, "by_charge": {"0": {"nearest_atoms_Å": {"P": [2.38, 2.38, 2.38, 2.38]}, "guest_off_its_site_Å": 0.0, "largest_move_of_a_host_atom_Å": 0.03, "the_cell's_moment_μB": 5, "moment_on_the_guest_μB": 3.9, "highest_filled_orbital": {"eV": -0.27, "percent_on_the_guest": 7}, "lowest_empty_orbital": {"eV": 1.84, "percent_on_the_guest": 60}}, "-1": {"nearest_atoms_Å": {"P": [2.4, 2.4, 2.4, 2.4]}, "guest_off_its_site_Å": 0.0, "largest_move_of_a_host_atom_Å": 0.05, "the_cell's_moment_μB": 4, "moment_on_the_guest_μB": 3.51, "highest_filled_orbital": {"eV": 0.07, "percent_on_the_guest": 13}, "lowest_empty_orbital": {"eV": 2.86, "percent_on_the_guest": 8}}}}, "DD-RSH-CAM": {"moments_and_shares": "Hirshfeld's and Voronoi's, in our DFT code", "nearest_atoms_of_the_replaced_atom_Å": {"P": [2.38, 2.38, 2.38, 2.38]}, "by_charge": {"0": {"nearest_atoms_Å": {"P": [2.41, 2.41, 2.41, 2.41]}, "guest_off_its_site_Å": 0.0, "largest_move_of_a_host_atom_Å": 0.04, "the_cell's_moment_μB": 5, "moment_on_the_guest_μB": 4.29, "highest_filled_orbital": {"eV": -0.36, "percent_on_the_guest": 4}, "lowest_empty_orbital": {"eV": 2.5, "percent_on_the_guest": 51}}, "-1": {"nearest_atoms_Å": {"P": [2.45, 2.45, 2.45, 2.45]}, "guest_off_its_site_Å": 0.0, "largest_move_of_a_host_atom_Å": 0.07, "the_cell's_moment_μB": 4, "moment_on_the_guest_μB": 3.74, "highest_filled_orbital": {"eV": -0.05, "percent_on_the_guest": 8}, "lowest_empty_orbital": {"eV": 3.04, "percent_on_the_guest": 2}}}}}, "structure": {"host": {"relaxed_in": "r²SCAN", "relaxed_by": "our DFT code", "cell": {"a": 5.579}, "sites": [["In", "1a", 0, 0, 0], ["Al", "3c", 0, 0.5, 0.5], ["P", "4e", 0.261, 0.261, 0.261]], "starting_structure": "an ordered model of a disordered alloy, made by putting other elements into a structure from the Materials Project or the Crystallography Open Database and relaxing it with the learned potential PET-OMat"}, "defect_in_r²SCAN": {"supercell_vectors_Å": [[-5.579, -5.579, 5.579], [-5.579, 5.579, 5.579], [-5.579, 0.0, -11.159]], "the_16_nearest_atoms_from_the_guest_by_charge_Å": {"+1": [["P", 1.46, -1.22, -1.31], ["P", -1.46, -1.22, 1.31], ["P", 1.46, 1.24, 1.3], ["P", -1.46, 1.24, -1.3], ["In", 0.04, -2.73, 2.76], ["In", -0.03, -2.74, -2.77], ["In", 0.0, 2.74, 2.77], ["In", 0.01, 2.74, -2.78], ["Al", -2.8, -2.74, -0.03], ["Al", 2.8, -2.74, 0.03], ["Al", -2.8, 2.77, 0.03], ["Al", 2.8, 2.77, -0.03], ["Al", -2.83, -0.02, -2.82], ["Al", 2.83, -0.02, 2.82], ["Al", -2.84, 0.03, 2.83], ["Al", 2.84, 0.02, -2.83]], "0": [["P", 1.45, -1.31, -1.31], ["P", -1.45, -1.31, 1.32], ["P", 1.46, 1.31, 1.31], ["P", -1.45, 1.32, -1.31], ["In", 0.01, 2.78, 2.77], ["In", 0.01, -2.78, 2.77], ["In", 0.0, 2.78, -2.78], ["In", -0.01, -2.78, -2.78], ["Al", -2.79, -2.78, 0.0], ["Al", 2.8, -2.78, 0.0], ["Al", -2.8, 0.0, -2.78], ["Al", -2.79, 0.0, 2.79], ["Al", 2.8, 0.0, 2.78], ["Al", -2.79, 2.79, 0.0], ["Al", 2.79, 0.0, -2.79], ["Al", 2.79, 2.79, -0.01]], "-1": [["P", 1.47, -1.31, -1.31], ["P", -1.47, -1.31, 1.31], ["P", 1.47, 1.31, 1.3], ["P", -1.47, 1.31, -1.31], ["In", 0.02, 2.75, 2.75], ["In", -0.02, 2.76, -2.75], ["In", -0.01, -2.76, 2.75], ["In", 0.02, -2.76, -2.76], ["Al", -2.79, 0.02, -2.77], ["Al", 2.79, 0.02, 2.77], ["Al", -2.79, -0.02, 2.78], ["Al", -2.79, 2.78, -0.01], ["Al", 2.79, -0.02, -2.78], ["Al", 2.79, 2.78, 0.01], ["Al", -2.79, -2.78, 0.03], ["Al", 2.8, -2.78, -0.03]]}}}, "notes": {"on all the methods": ["Charges from +3 to −3 were calculated, in a supercell of 48 atoms whose images lie 9.7 Å apart. There, at one mean-value k-point, away from Γ, VASP relaxed 55 defect structures with PBEsol, and then, with r²SCAN, the best at each charge that the defect held. A relaxation stops, often at its first step in the second functional, once it is predicted to gain under 4 meV more in the first or 8 meV in the second (16 after its first step), and that gain is counted. One that runs out of steps may have up to 50 meV left. The size correction (after Kumagai and Oba) uses a static permittivity of 10.2. Of the structures in PBEsol, 20 began from random distortions, at charges of +2, +1, 0, −1 and −2. Where PBEsol left other forms near the best there, the lowest few were relaxed in r²SCAN too. That stage found no clearly lower state that is counted.", "With r²SCAN, VASP also ran the states that are stable or nearly so in a larger supercell, of 96 atoms whose images lie 13.7 Å apart, but at a charge of +1, a carrier that was held in the first cell didn't stay localised there by our test, which can be too strict. So they all keep the first cell's energies, of which that state's is less sure than usual.", "Only the nearest neighbours are listed, so longer bonds may be left out.", "Every value leaves out spin–orbit coupling, which in r²SCAN narrows the host's gap by 0.04 eV (2%).", "The host was relaxed with its symmetry kept. On a coarser k-mesh that both codes took, VASP's gap with the supercell's PAW files differs from our DFT code's in HSE06 by +0.001 eV (+0.1%), and in DD-RSH-CAM by +0.004 eV (+0.1%).", "DD-RSH-CAM's share of exact exchange comes from the electronic permittivity in r²SCAN, and wasn't made self-consistent. Fitted to the screening in the random-phase approximation on r²SCAN's bands, its inverse range is 1.23 Å⁻¹.", "The search can still miss a lower structure. In 91 settled defects of a random sample, twelve further random starting structures at each charge that they held lowered the least energy at some Fermi level by over 0.1 eV in 11, in r²SCAN's first supercell. The median of those falls was 0.4 eV (17% of the gap), and the largest 1.9 eV. Counting unstable charges too, 27 of 424 states fell by over 0.1 eV. This record's values include no such further random structures.", "To scale any error here, 0.1 eV is 4.2% of this crystal's gap in HSE06. The tests and other runs of ours that the methods' notes cite mostly used earlier builds of the programs."], "on r²SCAN": ["Aligned by the mean electrostatic potential, HSE06's valence-band top lies 0.28 eV below r²SCAN's, and its conduction-band bottom 0.06 eV above r²SCAN's, whose gap is 2.06 eV with the supercell's settings. Unless it is said below, a deep level stays put while those edges move, so its depth changes by that edge's shift.", "At a charge of −1, with four unpaired electrons and 94% of the atoms' spin on one Fe, it has 4 P at 2.36 Å, where Al had 4 P at 2.38 Å. At a charge of 0, with five unpaired electrons and 87% of the atoms' spin on one Fe, it has 4 P at 2.36 Å, where Al had 4 P at 2.38 Å. At a charge of +1, with four unpaired electrons and 93% of the atoms' spin on one Fe, it has 4 P at 2.31 Å, where Al had 4 P at 2.38 Å.", "These energies put the crystal 12 meV per atom above its competing phases of other formulas, which is within the functional's error, so it is taken as level with them, which narrows the chemical potentials' range or fixes them.", "At a charge of −1 the defect can capture a hole from the valence-band top, which frees 1.33 eV. The atoms then move, by 0.9 amu^½ Å in mass-weighted distance, and give 0.10 eV to phonons, so the emission peaks at 1.22 eV. Of that relaxation, 0.05 eV is the correction for the cell's size, mostly for the ions' polarisation beyond it. The motion and its forces are only those within the cell. They relax too little within the cell for the phonons' energy to be told from noise, but by a classical estimate the band is 0.17 eV wide at half its height at 300 K. As it came, that energy is 41 meV, for a Huang–Rhys factor of 2.5, which is only for information. The two states' parabolas cross 3.6 eV up, which is the classical barrier to capture without light. Any error in HSE06's gap passes into these energies. This isn't the light of a transition within Fe's own d or f shells, which wasn't calculated. With so little relaxation the barrier can't be told from noise either. In our tests of an earlier version of this method in GaN, emission peaks were 0.15 to 0.9 eV too low, or 4 to 26% of its gap.", "Where Fe has a partly filled d or f shell, its levels are less sure, since r²SCAN misplaces such a shell.", "With the Fermi level at the valence-band top, the formation energy is 2.51 eV at a charge of +3. By these runs that charge is never stable, and in a larger cell the defect may not keep it.", "At a charge of +2, where it isn't stable, the last carriers may be the band's own, which only so small a cell holds near the defect. The level (+1/0) lies inside r²SCAN's own valence band, and would leave the gap if it moved with that edge to HSE06's. The level (+1/0) lies so near the valence-band top that the charge +1 may not be stable. HSE06 often makes so wide a gap too narrow, by a few tenths of an eV or, in the widest, by over 2 eV, so levels may lie further from one edge or both than is given, and one just inside the true gap may be missed. The edges' error also passes into the formation energies of charged states, and of those with a shallow or localised carrier.", "The chemical potentials rest on energies at 0 K in r²SCAN, by our DFT code, of the elements, the host and any competing phases, each relaxed within its symmetry and searched for lower magnetic states in small cells. Those phases were picked from lists of known and predicted crystals by earlier calculations and learned potentials' estimates, so one may have been missed. Unmeasured cells that seem to be only the host with a little of the guest weren't counted.", "The formation energy depends only on the difference between the two chemical potentials, and other pairs may give the same."], "on HSE06": ["Our DFT code then relaxed the perfect cell and eight of the defect's structures in HSE06, on the same lattice. The perfect cell's atoms moved by up to 0.01 Å, which gained 0.00 eV, and the defect's structures were given the same moves beforehand. The valence-band top and the gap of 2.40 eV are HSE06's by our DFT code for the crystal's own cell, whose atoms were relaxed likewise, but on a k-mesh and with its symmetry kept. That hardly changed the gap.", "At each structure's end our DFT code searched for a lower electronic state, with the net spin free. The atoms were held in that search, so it can miss a state that is lower only once they have moved. For the states that count it found none more than 0.03 eV lower.", "As the Fermi level rises through the gap, the defect's charge goes from 0 to −1. (0/−1) lies 0.95 eV above the valence-band top and 1.45 eV below the conduction-band bottom. No positive state was found to be stable in the gap (though the crossing (+1/0) lies only 0.21 eV inside the valence band).", "Counting from the valence-band top, the study from r²SCAN's energies, in the same gap, has (+1/0) at 0.09 eV; (0/−1) at 1.33 eV.", "At a charge of −1, with four unpaired electrons and 88% of the atoms' spin on one Fe, it has 4 P at 2.40 Å, where Al had 4 P at 2.38 Å. At a charge of 0, with five unpaired electrons and 78% of the atoms' spin on one Fe, it has 4 P at 2.38 Å, where Al had 4 P at 2.38 Å.", "The defect's own relaxation in HSE06 gained 0.10 eV at +3, 0.08 eV at +2, 0.06 eV at +1, 0.01 eV at 0, 0.05 eV at −1 and 0.05 eV at −2.", "At a charge of 0 the defect can capture an electron from the conduction-band bottom, which frees 1.45 eV. The atoms then move, by 0.9 amu^½ Å in mass-weighted distance, and give 0.14 eV to phonons, so the emission peaks at 1.31 eV. Of that relaxation, 0.06 eV is the correction for the cell's size, mostly for the ions' polarisation beyond it. The motion and its forces are only those within the cell. By the forces that set off that motion, the phonons' mean energy is 44 meV, and so the Huang–Rhys factor is 3.3. That makes the band 0.19 eV wide at half its height in the cold, and 0.23 eV at 300 K. The two states' parabolas cross 2.9 eV up, which is the classical barrier to capture without light. Any error in HSE06's gap passes into these energies. Stiff modes rule the phonons' mean energy, so the Huang–Rhys factor is a lower bound. This isn't the light of a transition within Fe's own d or f shells, which wasn't calculated. This hybrid's light, as it's calculated here, wasn't checked against measurement.", "Where Fe has a partly filled d or f shell, its levels are less sure, since its starting structures and spins come from semilocal functionals, and a hybrid too can misplace such a shell.", "HSE06 often makes so wide a gap too narrow, by a few tenths of an eV or, in the widest, by over 2 eV, so levels may lie further from one edge or both than is given, and one just inside the true gap may be missed."], "on DD-RSH-CAM": ["Our DFT code then relaxed the perfect cell and eight of the defect's structures in DD-RSH-CAM, on the same lattice. The perfect cell's atoms hardly moved. The valence-band top and the gap of 2.55 eV are DD-RSH-CAM's by our DFT code for the crystal's own cell, whose atoms were relaxed likewise, but on a k-mesh and with its symmetry kept. That hardly changed the gap. DD-RSH-CAM's share of exact exchange falls from 100% at short range to 13% at long range, which is the inverse of the crystal's electronic permittivity, and is half way between at 0.4 Å.", "At each structure's end our DFT code searched for a lower electronic state, with the net spin free. The atoms were held in that search, so it can miss a state that is lower only once they have moved. For the states that count it found none more than 0.03 eV lower.", "As the Fermi level rises through the gap, the defect's charge goes from 0 to −1. (0/−1) lies 1.08 eV above the valence-band top and 1.47 eV below the conduction-band bottom. No positive state was found to be stable in the gap (though the crossing (+1/0) lies only 0.23 eV inside the valence band).", "Counting from the valence-band top, the study from r²SCAN's energies, in HSE06's gap of 2.4 eV, has (+1/0) at 0.09 eV; (0/−1) at 1.33 eV. That puts (+1/0) 2.31 eV and (0/−1) 1.08 eV below HSE06's conduction-band bottom.", "At a charge of −1, with four unpaired electrons and 94% of the atoms' spin on one Fe, it has 4 P at 2.45 Å, where Al had 4 P at 2.38 Å. At a charge of 0, with five unpaired electrons and 86% of the atoms' spin on one Fe, it has 4 P at 2.41 Å, where Al had 4 P at 2.38 Å.", "In DD-RSH-CAM some of the charge is in a band at a charge of −2, so that state is left out.", "The defect's own relaxation in DD-RSH-CAM gained 0.42 eV at +3, 0.36 eV at +2, 0.23 eV at +1, 0.06 eV at 0 and 0.16 eV at −1.", "At a charge of 0 the defect can capture an electron from the conduction-band bottom, which frees 1.47 eV. The atoms then move, by 0.9 amu^½ Å in mass-weighted distance, and give 0.17 eV to phonons, so the emission peaks at 1.30 eV. Of that relaxation, 0.06 eV is the correction for the cell's size, mostly for the ions' polarisation beyond it. The motion and its forces are only those within the cell. By the forces that set off that motion, the phonons' mean energy is 44 meV, and so the Huang–Rhys factor is 3.8. That makes the band 0.20 eV wide at half its height in the cold, and 0.25 eV at 300 K. The two states' parabolas cross 2.5 eV up, which is the classical barrier to capture without light. Any error in DD-RSH-CAM's gap passes into these energies. Stiff modes rule the phonons' mean energy, so the Huang–Rhys factor is a lower bound. This isn't the light of a transition within Fe's own d or f shells, which wasn't calculated. This hybrid's light, as it's calculated here, wasn't checked against measurement.", "Where Fe has a partly filled d or f shell, its levels are less sure, since its starting structures and spins come from semilocal functionals, and a hybrid too can misplace such a shell."]}, "run_times": ["HSE06 single point, with a search for lower states, in our DFT code, 2 runs (48 atoms): 119 to 216 s each on 8 vCPUs (AMD EPYC, Intel Xeon).", "HSE06 relaxation, with a search for lower states, in our DFT code, 9 runs (48 atoms): 158 to 1,191 s each on 8 vCPUs (AMD EPYC, Intel Xeon).", "HSE06 band edges of the host in our DFT code, 2 runs (8 atoms): 9 to 11 s each on 16 vCPUs (AMD EPYC).", "HSE06 relaxation of the host's own cell in our DFT code (8 atoms): 13 s on 8 vCPUs (AMD EPYC).", "DD-RSH-CAM single point, with a search for lower states, in our DFT code, 2 runs (48 atoms): 401 to 440 s each on 8 vCPUs (AMD EPYC, Intel Xeon).", "DD-RSH-CAM relaxation, with a search for lower states, in our DFT code, 9 runs (48 atoms): 294 to 2,686 s each on 8 vCPUs (AMD EPYC, Intel Xeon).", "DD-RSH-CAM band edges of the host in our DFT code, 2 runs (8 atoms): 11 to 13 s each on 16 vCPUs (AMD EPYC).", "DD-RSH-CAM relaxation of the host's own cell in our DFT code (8 atoms): 36 s on 8 vCPUs (Intel Xeon).", "HSE06 single point of a reference in our DFT code, 2 runs (1 atoms): 7 to 43 s each on 8 vCPUs (AMD EPYC).", "r²SCAN single point, with a search for lower states, in our DFT code, 4 runs (48 atoms): 46 to 68 s each on 8 vCPUs (AMD EPYC, Intel Xeon).", "r²SCAN single point of a reference in our DFT code, 2 runs (1 atoms): 3 to 4 s each on 8 vCPUs (AMD EPYC)."]}